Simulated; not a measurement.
{"formula": "CsRb2Pb2F7", "space_group": "C2/m", "property": "electric field gradients and quadrupole couplings", "method": {"name": "r²SCAN", "program": "dft", "known_error": "In our tests on 74 crystals, 83 quadrupole couplings of various elements lay typically 10% from the measured ones, and within 25% four times in five, though small ones can be far off."}, "notes": ["The gradients are for atoms at rest. Vzz is the tensor's principal value of largest size. A coupling is the size of eQVzz/h, for the isotope's tabulated quadrupole moment Q (Stone, IAEA, INDC(NDS)-0833, 2021). A site's number counts its element's sites in the structure's order.", "Spin–orbit coupling is left out, which can move the gradients at and beside Pb. In our tests it moved some heavy elements' by next to nothing, and Bi's in Bi₂Se₃ by over half.", "We haven't compared a gradient at Pb with measurement, so the known error doesn't cover it.", "The remaining notes are on the crystal's structure and ground state.", "Without spin–orbit coupling, the gap in r²SCAN of a halide of Tl or Pb is typically about 10% too narrow.", "With spin–orbit coupling a gap in r²SCAN is usually too narrow, so it needn't be nearer the real one than the gap without."], "structure": {"cell": {"a": 6.64, "b": 6.993, "c": 12.187, "beta": 104.79}, "sites": [["Cs", "2a", 0, 0, 0], ["Rb", "4i", 0.1518, 0, 0.3694], ["Pb", "4i", 0.4172, 0, 0.7935], ["F", "2b", 0, 0.5, 0], ["F", "4i", 0.2577, 0, 0.5959], ["F", "8j", 0.1555, 0.2153, 0.8002]], "relaxed_in": "r²SCAN", "starting_structure": "a calculated one from the Alexandria database"}, "values": {"sites": {"Cs": {"Vzz_1e21_V_per_m2": -5.93, "asymmetry": 0.79, "isotope": "133Cs", "quadrupole_coupling_size_MHz": 0.491, "highest_NQR_line_MHz": 0.098}, "Rb": {"Vzz_1e21_V_per_m2": -5.26, "asymmetry": 0.53, "Vzz_axis": "at 16° to its shortest bond (to F)", "isotope": "87Rb", "quadrupole_coupling_size_MHz": 17.0, "highest_NQR_line_MHz": 8.87}, "Pb": {"Vzz_1e21_V_per_m2": -8.28, "asymmetry": 0.7}, "F1": {"Vzz_1e21_V_per_m2": 4.18, "asymmetry": 0.06}, "F2": {"Vzz_1e21_V_per_m2": 2.02, "asymmetry": 0.3}, "F3": {"Vzz_1e21_V_per_m2": 4.35, "asymmetry": 0.09}}}, "ground_state": {"method": "r²SCAN", "program": "dft", "energy_above_hull_meV_per_atom": 36, "magnetic_order": "none"}, "run_times": {"this_property": ["r²SCAN single point with electric field gradients (12 atoms, 147 k-points): 24 s on 4 vCPUs (Intel Xeon)."]}}